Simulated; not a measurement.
{"formula": "Ba2ThMoO6", "space_group": "I4/m", "property": "effective masses", "method": {"name": "r²SCAN+U without spin–orbit coupling or phonons, as the bare bands' conductivity masses, averaged over each edge's carriers at 300 K", "program": "The DFT code and BoltzTraP2 26.3.1"}, "notes": ["A carrier's mass is the harmonic mean over directions.", "The distance to the next band is the least at one k-point, among the states within 0.1 eV of the edge.", "The moments are held in their order, which a real crystal may have lost at 300 K. Another order, even of nearly the same energy, can halve or double a heavy mass.", "Values are capped at 50 mₑ. A heavier mass is only rough, and the interpolation's noise can make it far too light.", "These masses can depend strongly on the U, and with the same U two codes differed by a quarter in one of our tests. Real carriers in such a crystal may hop as small polarons, which are left out.", "In reality an actinide's 5f bands are much changed by spin–orbit coupling and by correlation, which are left out, so the figures for any edge that is made of them are only a rough guide.", "The remaining notes are on the crystal's structure and ground state.", "The gap in r²SCAN+U may be too narrow, but a U on Mo or W can also open a gap in a crystal that is really a metal.", "r²SCAN+U can choose the wrong magnetic order, or give one to a crystal that really has none."], "caution": "Some of these results are doubtful; see the notes after them.", "values": {"electron_mass_mₑ": 1.1, "electron_masses_by_direction_mₑ": {"in the ab plane": 0.75, "along c": "over 50"}, "electron_density_of_states_mass_mₑ": 2.3, "effective_density_of_conduction_states_at_300_K_per_cm3": 8.7e+19, "distance_to_the_next_conduction_band_of_its_spin_eV": 0.94, "hole_mass_mₑ": 8.7, "hole_masses_by_direction_mₑ": {"in the ab plane": 8.3, "along c": 9.6}, "hole_density_of_states_mass_mₑ": 17, "effective_density_of_valence_states_at_300_K_per_cm3": 1.8e+21, "distance_to_the_next_valence_band_of_its_spin_eV": 0.0}, "structure": {"cell": {"a": 6.025, "c": 8.782}, "sites": [["Ba", "4d", 0, 0.5, 0.25], ["Th", "2a", 0, 0, 0], ["Mo", "2b", 0, 0, 0.5], ["O", "4e", 0, 0, 0.2587], ["O", "8h", 0.2223, 0.3111, 0]], "relaxed_in": "r²SCAN+U (U = 2.7 eV on Mo)", "starting_structure": "a calculated one from the Alexandria database"}, "ground_state": {"method": "r²SCAN+U", "program": "dft", "energy_above_hull_meV_per_atom": 51, "magnetic_order": "antiferromagnetic"}, "notes_on_the_results": {"notes": ["Electrons: 0.75 mₑ in the ab plane and 29000 along c, with a harmonic mean of 1.13. Their density-of-states mass, with all bands and valleys, is 2.29 mₑ. At the edge's own wavevector, the next band of its spin lies 0.95 eV higher. Among the states within 0.1 eV of the edge, that vertical distance falls to about 0.94 eV.", "HSE06 puts a band edge in another valley, so the masses may differ from these.", "The magnetic cell is twice as large as the crystal's primitive cell. That folds the bands, so the next band can be the same one, brought from another wavevector.", "The remaining notes are on the crystal's structure and ground state.", "The crystal's relaxation began in space group P-1 with 10 atoms in the primitive cell, and ended within 0.03 Å of the higher symmetry of space group I4/m."], "on_the_method": {"known_error": "We have no test on magnets or on bands as narrow as its holes', whose masses depend strongly on the functional and the U, and whose real carriers often hop as small polarons."}}, "run_times": {"this_property": ["r²SCAN+U single point with band energies, 5 runs (20 atoms, 108 k-points, spin-polarised): from 51 s (bands at 266 k-points) to 2.8 min (bands at 320 k-points) on 16 vCPUs (Intel Xeon), summing to 7.2 min.", "BoltzTraP2, band interpolation and Boltzmann transport (20 atoms, 6 bands, 595 irreducible k-points): 7 s on 4 vCPUs (Intel Xeon).", "Together these used 1.9 vCPU-hours."]}}